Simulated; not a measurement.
{"formula": "BeP2", "space_group": "C2/c", "property": "core-level shift in X-ray photoemission", "of": {"line": "P 2p", "reference": "CoP, in space group 62"}, "method": {"name": "r²SCAN without spin–orbit coupling, with a core electron taken out of one atom in a supercell of 48 atoms, and the valence electrons relaxed (ΔSCF). Our own script subtracts the reference crystal's result", "program": "VASP 6.6.1, with our DFT code and pydefect 0.10.1 for a charged supercell's images", "known_error": "In our tests on 31 lines of mostly covalent crystals with a gap and no oxygen or halogen, it missed the measured shifts by 0.3 eV on average, usually too high, and by about 0.9 in diamond, AlN and ZnS, while in ionic oxides most shifts were about 1 eV too high."}, "notes": ["The hole leaves the supercell charged. The screening part includes a correction of +0.25 eV for its periodic images, with the electrons' permittivity of 8.9 to 9.1 that our DFT code gives in r²SCAN.", "Counted from the valence band's top, as the known error's measurements of such crystals are too, a shift tells as much of that top as of the atom's charge. Counted from the Fermi level, as most spectra are, the line would lie higher by up to that top's real distance from the conduction band. The top is r²SCAN's, whose error differs between kinds of state, so a small shift between two crystals with unlike tops may be the functional's.", "The sites of P are numbered as the structure lists them, and a value without a site is the mean over its atoms.", "A positive shift is a higher binding energy than the reference's. The initial-state part is from the level's depth in the ground state, and the screening part is positive where the hole is screened less well than in the reference. Satellites, vibrations and surfaces are left out.", "The level's depth is from the crystal's own cell, and the screening part from two runs of the supercell with the same settings, with the hole and without. There the hole's atom is a species of its own, and the others may have softer PAW files.", "The reference was calculated at its measured structure."], "values": {"binding_energy_from_the_valence_band_top_eV": 128.84, "binding_energy_shift_eV": -0.66, "initial_state_part_eV": -1.37, "screening_part_eV": 0.72, "binding_energy_from_the_valence_band_top_by_site_eV": {"P1": 128.86, "P2": 128.94, "P3": 128.82, "P4": 128.75, "P5": 128.9}, "binding_energy_shift_by_site_eV": {"P1": -0.64, "P2": -0.56, "P3": -0.68, "P4": -0.75, "P5": -0.6}, "initial_state_part_by_site_eV": {"P1": -1.34, "P2": -1.25, "P3": -1.41, "P4": -1.5, "P5": -1.29}, "screening_part_by_site_eV": {"P1": 0.7, "P2": 0.69, "P3": 0.73, "P4": 0.76, "P5": 0.69}, "counted_from": "the valence band's top", "reference_counted_from": "the Fermi level"}, "structure": {"cell": {"a": 10.041, "b": 10.04, "c": 7.923, "beta": 108.42}, "sites": [["Be", "8f", 0.0835, 0.1864, 0.0765], ["Be", "8f", 0.1703, 0.4394, 0.4269], ["P", "4e", 0, 0.067, 0.25], ["P", "4e", 0, 0.5578, 0.25], ["P", "8f", 0.0807, 0.312, 0.5796], ["P", "8f", 0.1659, 0.064, 0.9158], ["P", "8f", 0.2462, 0.3122, 0.2531]], "relaxed_in": "r²SCAN", "starting_structure": "a calculated one from the Materials Project"}, "ground_state": {"method": "r²SCAN", "program": "our DFT code", "energy_above_hull_meV_per_atom": 0, "magnetic_order": "none"}, "notes_on_the_results": {"notes": ["The remaining notes are on the crystal's structure and ground state.", "At its size, the gap in r²SCAN is typically 20 to 40% too narrow, by our tests, and can be under half the real one."]}, "run_times": {"this_property": ["Our DFT code, r²SCAN DFPT permittivity and Born charges with their ground state (24 atoms, 100 k-points, 100-point k-mesh for the density and further k-points of its own for the field's response): 1.8 min on 16 vCPUs (AMD EPYC).", "pydefect, image-charge correction: 2 s on 4 vCPUs (AMD EPYC).", "Its runs, timed or not, include those on its reference."]}}